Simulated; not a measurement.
{"formula": "Mg7Al", "space_group": "I4/mmm", "property": "relaxed structure and formation energy", "method": {"name": "r²SCAN", "program": "dft", "known_error": "On alloys and other crystals with few anions or none in our tests, it missed measured formation enthalpies by 0.05 eV per atom and volumes by 1.5% on average. Its competing phases and elements may have used any of our builds. Put on one zero, their energies agreed within 0.13 meV per atom in nine of ten, but about one magnetic run in fifty ended in another state."}, "notes": ["A learned potential took the relaxation's first steps, and DFT finished it. No distortion of lower symmetry was looked for, except any that an order of spins or orbitals brings, so the crystal may be unstable against one.", "The hull is built from a list of measured and predicted phases of these elements, in the same method. Most of those were relaxed by a learned potential and then loosely by DFT, which in a few left the potential's cell as it was.", "The states at the Fermi level are averaged over about 0.1 eV.", "A label such as Mg1 counts that element's sites, in the structure's order.", "The formation energy is relative to hcp Mg and fcc Al."], "caution": "Some of these results are doubtful; see the notes after them.", "structure": {"cell": {"a": 4.418, "c": 17.735}, "sites": [["Mg", "2a", 0, 0, 0], ["Mg", "4e", 0, 0, 0.2483], ["Mg", "8g", 0, 0.5, 0.1198], ["Al", "2b", 0, 0, 0.5]], "relaxed_in": "r²SCAN", "before_relaxation": {"source": "a calculated one from the Alexandria database", "space_group": "I4/mmm", "cell": {"a": 4.413, "c": 18.117}, "sites": [["Mg", "2a", 0, 0, 0], ["Mg", "4e", 0, 0, 0.249], ["Mg", "8g", 0, 0.5, 0.1206], ["Al", "2b", 0, 0, 0.5]]}}, "values": {"formation_energy_eV_per_atom": 0.017, "energy_above_hull_meV_per_atom": 23, "cohesive_energy_eV_per_atom": 1.93, "band_gap_eV": 0.0, "states_at_fermi_level_per_eV_per_atom": 0.36, "unenhanced_sommerfeld_coefficient_mJ_per_K2_per_mol_of_atoms": 0.85, "density_g_per_cm3": 1.89, "volume_Å3_per_atom": 21.64, "magnetic_order": "none", "dimensions_of_bonding": 3, "is_polar": false, "nearest_neighbours_Å": {"Mg–Al": 3.07, "Mg–Mg": 3.07}, "neighbours": {"Mg1": "8 Mg at 3.07 Å and 4 Al at 3.12 Å [cuboctahedron]", "Mg2": "12 Mg (4 at 3.12, 4 at 3.17 and 4 at 3.22 Å) [cuboctahedron]", "Mg3": "10 Mg at 3.07 to 3.22 Å and 2 Al at 3.07 Å [cuboctahedron]", "Al": "12 Mg (8 at 3.07 and 4 at 3.12 Å) [cuboctahedron]"}, "lowest_mixture_of_other_formulas": [{"formula": "Mg", "share_of_atoms": 0.688}, {"formula": "Mg3Al2", "space_group": "P4_132", "share_of_atoms": 0.312, "formation_energy_eV_per_atom": -0.018, "structure_is_from": "OQMD"}], "energy_above_that_mixture_meV_per_atom": 23}, "notes_on_the_results": {"notes": ["Another structure of this formula, one from the Materials Project in space group P-6m2, lies 2 meV per atom below the crystal, which counts as a tie, and has nearly the same volume.", "No moments survive from a start with parallel spins."]}, "run_times": {"relaxation_and_ground_state": ["The learned potential PET-MAD, first guess at the structure, which DFT may not use (8 atoms): 11 s on 4 vCPUs (AMD EPYC).", "r²SCAN single point, 4 runs (8 atoms): from 5 s (243 k-points, light settings) to 9 s (512 k-points) on 4 vCPUs (AMD EPYC), summing to 31 s.", "r²SCAN relaxation (8 atoms, 243 k-points, 4 steps): 11 s on 4 vCPUs (AMD EPYC).", "r²SCAN single point with band energies (8 atoms, 243 k-points, bands at 127 k-points): 9 s on 4 vCPUs (AMD EPYC).", "Together these used 4.1 vCPU-minutes."]}}